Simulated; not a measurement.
{"formula": "In2Te2Se", "space_group": "I4_1md", "property": "relaxed structure and formation energy", "method": {"name": "r²SCAN+rVV10", "program": "dft", "known_error": "On compounds with a large volume per atom in our tests, it missed measured formation enthalpies by 0.06 eV per atom and volumes by 1.7% on average. Its competing phases and elements may have used any of our builds. Put on one zero, their energies agreed within 0.13 meV per atom in nine of ten, but about one magnetic run in fifty ended in another state."}, "notes": ["A learned potential took the relaxation's first steps, and DFT finished it. No distortion of lower symmetry was looked for, except any that an order of spins or orbitals brings, so the crystal may be unstable against one.", "The values with spin–orbit coupling rest on a further run, with no atom moved. All the others leave it out.", "The hull is built from a list of measured and predicted phases of these elements, in the same method. Most of those were relaxed by a learned potential and then loosely by DFT, which in a few left the potential's cell as it was.", "The formation energy is relative to fcc In, trigonal Te and trigonal Se.", "Our list of phases has no other structure of this formula, so none was compared.", "The gap in r²SCAN+rVV10 is typically 20 to 30% too narrow, by our tests.", "With spin–orbit coupling a gap in r²SCAN+rVV10 is usually too narrow, so it needn't be nearer the real one than the gap without."], "caution": "Some of these results are doubtful; see the notes after them.", "structure": {"cell": {"a": 7.917, "c": 12.769}, "sites": [["In", "8b", 0, 0.2413, 0], ["Te", "8b", 0, 0.2371, 0.2191], ["Se", "4a", 0, 0, 0.6315]], "relaxed_in": "r²SCAN+rVV10", "before_relaxation": {"source": "a calculated one from the Alexandria database", "space_group": "I4_1md", "cell": {"a": 8.04, "c": 13.21}, "sites": [["In", "8b", 0, 0.2403, 0], ["Te", "8b", 0, 0.2381, 0.215], ["Se", "4a", 0, 0, 0.6362]]}}, "values": {"formation_energy_eV_per_atom": -0.421, "energy_above_hull_meV_per_atom": 83, "cohesive_energy_eV_per_atom": 3.02, "band_gap_eV": 1.49, "gap_is_direct": true, "least_direct_gap_eV": 1.49, "density_g_per_cm3": 4.68, "volume_Å3_per_atom": 40.01, "magnetic_order": "none", "formation_energy_with_spin_orbit_eV_per_atom": -0.418, "band_gap_with_spin_orbit_eV": 1.35, "least_direct_gap_with_spin_orbit_eV": 1.35, "dimensions_of_bonding": 3, "is_polar": true, "nearest_neighbours_Å": {"In–Se": 2.55, "In–Te": 2.8}, "neighbours": {"In": "1 Se at 2.55 Å and 3 Te (1 at 2.80 and 2 at 2.85 Å) [InSeTe₃, with angles of 94, 97, 117 and 127°]", "Te": "3 In (1 at 2.80 and 2 at 2.85 Å)", "Se": "2 In at 2.55 Å (107° apart)"}, "shortest_distances_of_other_pairs_Å": {"In–In": 3.82}, "lowest_mixture_of_other_formulas": [{"formula": "In2Te3", "space_group": "Cc", "share_of_atoms": 0.667, "formation_energy_eV_per_atom": -0.42, "structure_is_from": "our own calculations"}, {"formula": "In2Se3", "space_group": "I4_1/amd", "share_of_atoms": 0.333, "formation_energy_eV_per_atom": -0.674, "structure_is_by_analogy": true}], "energy_above_that_mixture_meV_per_atom": 83}, "notes_on_the_results": {"notes": ["In a separate calculation of its elastic constants at 0 K, a strain lowered the structure's energy, so it came out mechanically unstable. These values are for it undistorted.", "Through its 3 Te and 1 Se, In shares an edge with 1 In, and corners with 5 In (In–Se/Te–In 97 to 107°).", "The relaxed crystal is itself among the listed phases, one from Alexandria.", "No moments survive from a start with parallel spins.", "The band gap is direct, at Γ."]}, "run_times": {"relaxation_and_ground_state": ["The learned potential PET-MAD, first guess at the structure, which DFT may not use (10 atoms): 14 s on 4 vCPUs (AMD EPYC).", "r²SCAN+rVV10 single point, 2 runs (10 atoms): 9 s (16 k-points) and 20 s (3×3×3 k-mesh, spin-polarised) on 4 vCPUs (AMD EPYC).", "r²SCAN+rVV10 relaxation (10 atoms, 3×3×3 k-mesh, 8 steps): 28 s on 4 vCPUs (AMD EPYC).", "r²SCAN+rVV10 relaxation (10 atoms, 5×5×5 k-mesh, 4 steps): 12 s on 16 vCPUs (AMD EPYC).", "r²SCAN+rVV10 single point with band energies, 2 runs (10 atoms, 3×3×3 k-mesh): 12 s (bands at 3 k-points) and 15 s (bands at 21 k-points) on 4 vCPUs (AMD EPYC).", "r²SCAN+rVV10+SOC single point with band energies, 2 runs (10 atoms, 16 k-points): 14 s (bands at 7 k-points) and 19 s (with a search for the band edges over many further k-points) on 16 vCPUs (AMD EPYC).", "Together these used 19 vCPU-minutes."]}}